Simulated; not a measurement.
{"formula": "BaAuSb", "space_group": "P6_3/mmc", "property": "Mössbauer parameters", "of": {"nucleus": "121Sb"}, "method": {"name": "r²SCAN+rVV10", "program": "dft", "known_error": "In our tests its isomer shifts missed 16 measured ones by 0.5 mm/s on average, and its quadrupole couplings missed 83 measured ones of various elements, three of them Sb's, by 10% in the median."}, "notes": ["The parameters are for atoms at rest. The coupling is eQVzz, for a tabulated quadrupole moment Q of −543 mb (Stone, IAEA, INDC(NDS)-0833, 2021).", "The isomer shift is against InSb, from the density at the nucleus by a straight line that is fitted to measured shifts. In our tests that line put InSb itself at +0.47 mm/s, and not at zero. How well it ranks similar crystals hasn't been tested.", "Spin–orbit coupling is left out, which can move the gradients at and beside Au and Sb. In our tests it moved some heavy elements' by next to nothing, and Bi's in Bi₂Se₃ by over half."], "caution": "The crystal's structure or ground state is in some doubt; see the notes after the results.", "structure": {"cell": {"a": 4.779, "c": 9.303}, "sites": [["Ba", "2a", 0, 0, 0], ["Au", "2c", "1/3", "2/3", 0.25], ["Sb", "2d", "1/3", "2/3", 0.75]], "relaxed_in": "r²SCAN+rVV10", "starting_structure": "a measured one from the Crystallography Open Database"}, "values": {"sites": {"Sb": {"isomer_shift_mm_per_s": 1.03, "quadrupole_coupling_mm_per_s": 10.99, "Vzz_1e21_V_per_m2": -25.1, "asymmetry": 0, "Vzz_axis": "along c"}}}, "ground_state": {"method": "r²SCAN+rVV10", "program": "dft", "energy_above_hull_meV_per_atom": 0, "magnetic_order": "none"}, "notes_on_the_results": {"notes": ["By Löwdin's projections, Sb's valence shell holds 1.58 s and 3.90 p electrons, of which the p orbital along the axis of Vzz holds 1.45 electrons, and the two across it 1.22 each on average. These counts move charge from anions to cations, so they compare only between sites with like neighbours, and to about 0.03 electron. They can explain a change of tens of percent in a gradient, but no smaller one. In a few test crystals an s electron was worth about −19 mm/s of shift, and a p electron +1.", "The remaining notes are on the crystal's structure and ground state.", "Learned potentials relaxed some other structures of this formula and put them higher, and DFT didn't calculate them, so one may still be lower."]}, "run_times": {"this_property": ["r²SCAN+rVV10 single point with electric field gradients (6 atoms, 2,601 k-points): 6 s on 16 vCPUs (AMD EPYC).", "r²SCAN+rVV10 single point with electric field gradients (6 atoms, 1,183 k-points): 13 s on 4 vCPUs (AMD EPYC).", "r²SCAN+rVV10 single point (6 atoms, 726 k-points): 13 s on 4 vCPUs (AMD EPYC).", "Together these used 3.3 vCPU-minutes."]}}